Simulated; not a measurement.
{"formula": "TlMnAlF6", "space_group": "P312", "property": "relaxed structure and formation energy", "method": {"name": "r²SCAN+U (U = 1.7 eV on Mn)", "program": "our DFT code", "known_error": "On oxides and halides with a U in our tests, it missed measured formation enthalpies by 0.03 eV per atom and volumes by 1% on average. Its competing phases and elements may have used any of our builds. Put on one zero, their energies agreed within 0.13 meV per atom in nine of ten, but about one magnetic run in fifty ended in another state."}, "notes": ["A learned potential took the relaxation's first steps, and DFT finished it. No distortion of lower symmetry was looked for, except any that an order of spins or orbitals brings, so the crystal may be unstable against one.", "The values with spin–orbit coupling rest on a further run, with no atom moved and the spins started along c. All the others leave it out. In our tests on six compounds, our DFT code and VASP differed by 0.01 eV per atom on average in the coupling's effect on the formation energy.", "The hull is built from a list of measured and predicted phases of these elements, in the same method. Most of those were relaxed by a learned potential and then loosely by DFT, which in a few left the potential's cell as it was.", "The energies of the metals with a U, and of O₂, F₂ and Cl₂, each have a shift that is fitted to measured formation enthalpies.", "In our tests on fluorides of Cr and Co, the method favoured the metal's higher valence by about 0.2 eV per metal atom, which bears on the energy above the hull.", "The formation energy is relative to hcp Tl, Mn's fitted energy, fcc Al and F₂'s fitted energy.", "In our tests on five chlorides and bromides, the gap in r²SCAN with a U was up to 1.5 eV too narrow. We have tested no fluoride, whose gap may be several eV too narrow.", "With spin–orbit coupling a gap in r²SCAN+U is usually too narrow, so it needn't be nearer the real one than the gap without.", "r²SCAN+U can choose the wrong magnetic order, or give one to a crystal that really has none."], "caution": "Some of these results are doubtful; see the notes after them.", "structure": {"cell": {"a": 5.344, "c": 5.908}, "sites": [["Tl", "1a", 0, 0, 0], ["Mn", "1d", "1/3", "2/3", 0.5], ["Al", "1f", "2/3", "1/3", 0.5], ["F", "6l", 0.4002, 0.0423, 0.6752]], "relaxed_in": "r²SCAN+U (U = 1.7 eV on Mn)", "before_relaxation": {"source": "a calculated one from the Alexandria database", "space_group": "P312", "cell": {"a": 5.432, "c": 5.954}, "sites": [["Tl", "1a", 0, 0, 0], ["Mn", "1d", "1/3", "2/3", 0.5], ["Al", "1f", "2/3", "1/3", 0.5], ["F", "6l", 0.402, 0.0421, 0.6762]]}}, "values": {"formation_energy_eV_per_atom": -3.14, "energy_above_hull_meV_per_atom": 31, "band_gap_eV": 4.45, "gap_is_direct": false, "least_direct_gap_eV": 4.55, "density_g_per_cm3": 4.55, "volume_Å3_per_atom": 16.24, "magnetic_order": "ferromagnetic", "kind_of_order_is_decided_in_this_method": false, "net_moment_μB_per_formula_unit": 5.0, "formation_energy_with_spin_orbit_eV_per_atom": -3.117, "band_gap_with_spin_orbit_eV": 4.19, "dimensions_of_bonding": 3, "is_polar": false, "nearest_neighbours_Å": {"Al–F": 1.82, "Mn–F": 2.12, "Tl–F": 2.8}, "neighbours": {"Tl": "6 F at 2.80 Å [TlF₆ octahedron, angles 78 to 107°]", "Mn": "6 F at 2.12 Å", "Al": "6 F at 1.82 Å [AlF₆ octahedron, angles 84 to 95°]", "F": "1 Al at 1.82 Å, 1 Mn at 2.12 Å (Al–F–Mn 103°) and 1 Tl at 2.80 Å"}, "shortest_distances_of_other_pairs_Å": {"Mn–Al": 3.09}, "lowest_mixture_of_other_formulas": [{"formula": "TlAlF4", "space_group": "C2/c", "share_of_atoms": 0.667, "formation_energy_eV_per_atom": -3.277, "structure_is_from": "the Materials Project"}, {"formula": "MnF2", "space_group": "P4_2/mnm", "share_of_atoms": 0.333, "formation_energy_eV_per_atom": -2.953, "structure_is_from": "the Materials Project"}], "energy_above_that_mixture_meV_per_atom": 29}, "notes_on_the_results": {"notes": ["The lowest orders that were compared lie within 1 meV per magnetic atom of each other, so in this method the crystal would order only below about 10 K, if at all, unless other pairs of spins couple more strongly.", "Through its 6 F, Tl shares corners with 6 Mn and 6 Al. Through its 6 F, Mn shares edges with 3 Al, and corners with 6 Tl. Through its 6 F, Al shares edges with 3 Mn, and corners with 6 Tl.", "The crystal lies 31 meV per atom above another structure of this formula, one built by analogy with a form of CsMnAlF₆, in space group Imma. That structure has a formation energy of −3.171 eV per atom and 14.6 Å³ per atom, and is listed with 18 atoms in its primitive cell. On its own mesh of k-points, that structure's gap is 3.6 eV in r²SCAN+U (a full calculation may find another magnetic order, and a gap that differs by about 1 eV).", "The magnetic order is undecided, since the lowest states are too close to rank with confidence.", "The gap depends on the order: in r²SCAN+U and on the same k-points, another state, with opposed spins and no net moment, has a gap that is 0.07 eV wider.", "Occupations of the d shells' natural orbitals, out of 1 for each spin, with U = 1.7 eV on Mn: Mn, majority 1.00 × 5 and minority 0.07 × 2, 0.02 × 3.", "The band gap is indirect, from a point near k = (0.66, −0.33, 0.25) to M. Both edges of the gap belong to the majority spin. The least direct gap within one spin lies at M. Here k is in the reciprocal axes of the conventional cell."]}, "run_times": {"relaxation_and_ground_state": ["The learned potential PET-OMat, first guess at the structure, which DFT may not use (9 atoms): 6 s on 4 vCPUs (Intel Xeon).", "Our DFT code, r²SCAN+U single point, 5 runs (spin-polarised): from 11 s (9 atoms, 4×4×4 k-mesh, light settings) to 23 s (18 atoms, 32 k-points, light settings) on 4 vCPUs (Intel Xeon), summing to 92 s.", "Our DFT code, r²SCAN+U relaxation (9 atoms, 81 k-points, spin-polarised, 6 steps): 35 s on 4 vCPUs (Intel Xeon).", "Our DFT code, r²SCAN+U relaxation, 3 runs (spin-polarised, 2 steps): from 9 s (18 atoms, 196 k-points) to 21 s (9 atoms, 392 k-points) on 16 vCPUs, summing to 40 s.", "Our DFT code, r²SCAN+U single point with band energies (9 atoms, 392 k-points, bands at 68 k-points, spin-polarised): 12 s on 16 vCPUs (Intel Xeon).", "Our DFT code, r²SCAN+U single point with band energies, 3 runs (9 atoms, spin-polarised): from 23 s (4×4×4 k-mesh, bands at 13 k-points) to 48 s (392 k-points, bands at 18 k-points) on 4 vCPUs (Intel Xeon), summing to 1.8 min.", "Our DFT code, r²SCAN+U+SOC single point with band energies (9 atoms, 4×4×4 k-mesh, bands at 13 k-points): 15 s on 4 vCPUs (AMD EPYC).", "Our DFT code, r²SCAN+U+SOC single point with band energies (9 atoms, 4×4×4 k-mesh, with a search for the band edges over many further k-points): 16 s on 16 vCPUs (Intel Xeon).", "Together these used 35 vCPU-minutes."]}}